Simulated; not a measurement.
{"material": "amorphous Al₇₅Ba₂₅ oxide", "family": "silicate glasses and oxynitrides", "design": {"base": "Al", "second": "Ba", "second_percent": 25, "third": null, "third_percent": 0, "fourth": null, "fourth_percent": 0, "nitrogen": 0}, "nominal_atomic_percent": {"Al": 31.58, "Ba": 10.53, "O": 57.89}, "method": "One cell of this glass, which learned potentials quenched from the melt and DFT then relaxed. One cell's values scatter about the glass's. Springs kept the hot anions from pairing. So fast a quench leaves more disorder than a real glass has, and the composition may really crystallise or unmix. VASP then calculated the cells in r²SCAN+rVV10 at one k-point, without spin. A cell counts as relaxed if no force is over 0.15 eV/Å. A learned potential proposes how the ions follow a strain or a field, and directions in which it slides are pinned. That can leave one cell's modulus a fifth too high. The moduli are Voigt's averages, an upper bound. Neighbours are counted within 1.32 times the cation's usual distance to its three nearest anions, and their means are over the cations. The mean bond length averages each kind of bond's median. The formation energy is from the elements' crystals and molecules, whose runs had their own cutoff and k-meshes, with no correction. The electrons' responses are plain r²SCAN's. The spectrum is of independent electrons on a finer mesh, with the empty bands raised by HSE06's shift. Tauc's line is fitted where α is 30,000 to 200,000 per cm, and no gap is given where it ends well below the cells' lowest transitions. The index is at 633 nm, from ε∞ in a finite field, with that spectrum's dispersion.", "check_against_measurements": {"summary": "Against measurements on dense films and bulk glasses of oxides and oxynitrides, this method's mean error, and its root-mean-square error in a change, were: density 1% low and 5% (45 cases); Young's modulus 18% low and 21% (29 cases); index 1% high and 3% (34 cases); dielectric constant κ 3% low and 37% (76 cases); Tauc gap 13% low and 23% (31 cases, and 1 with no value). Over amorphous materials of all sorts, they were 1% high and 2% for 50 bond lengths, and 1% high and 13% for 53 coordination numbers. No formation energy or thermal conductivity was compared.", "properties": {"density": {"bar": "met", "least_change_taken_as_resolved": "12%"}, "Young's modulus": {"bar": "missed, with an error in a change of 21% (23% among films), against a bar of 11% and 64% for predicting no change", "least_change_taken_as_resolved": "26%"}, "refractive index": {"bar": "missed, with an error in a change of 4.1% among films, against a bar of 3.5% and 19% for predicting no change", "least_change_taken_as_resolved": "7%"}, "dielectric constant κ": {"bar": "missed, with an error in a change of 37% (45% among films), against a bar of 15% and 90% for predicting no change", "least_change_taken_as_resolved": "57%"}, "Tauc gap": {"bar": "missed, with an error in a change of 23%, against a bar of 9% and 39% for predicting no change", "least_change_taken_as_resolved": "26%"}, "mean bond length": {"bar": "missed, with an error in a change of 2.7% among films, against a bar of 2% and 22% for predicting no change", "least_change_taken_as_resolved": "4%"}, "mean coordination number": {"bar": "missed, with an error in a change of 13% (15% among films), against a bar of 10% and 69% for predicting no change", "least_change_taken_as_resolved": "17%"}}}, "atoms_in_the_cell": {"Al": 32, "Ba": 11, "O": 59}, "density_g_per_cm3": 3.69, "youngs_modulus_gpa": 80.145, "mean_coordination": 5.023, "mean_bond_length_angstrom": 2.197, "formation_energy_ev_per_atom": -3.247, "static_dielectric_constant": 8.553, "refractive_index": 1.671, "tauc_gap_ev": 5.429, "bulk_modulus_gpa": 59.163, "shear_modulus_gpa": 31.448, "electronic_dielectric_constant": 2.738, "hse06_gap_between_levels_at_gamma_ev": 4.381, "failures": [], "structure_from_the_learned_potential": {"cubic_cell_side_angstrom": 11.431, "positions_angstrom": {"Al": [[7.668, 1.878, 5.649], [5.081, 3.641, 9.744], [5.644, 0.794, 9.375], [6.508, 8.374, 2.674], [3.547, 8.542, 5.057], [2.953, 5.017, 11.235], [5.931, 4.053, 6.937], [10.962, 6.582, 6.845], [3.524, 4.177, 5.308], [6.979, 2.581, 0.274], [4.279, 10.204, 2.407], [1.227, 3.17, 4.244], [11.09, 9.35, 11.131], [10.294, 3.499, 5.305], [6.656, 0.704, 2.716], [10.794, 5.445, 2.892], [8.89, 9.82, 1.958], [9.619, 4.46, 0.528], [1.854, 10.27, 7.313], [7.979, 11.208, 7.534], [2.141, 9.256, 0.358], [10.992, 4.276, 8.044], [10.142, 9.308, 8.155], [8.05, 10.289, 4.599], [4.206, 9.431, 9.666], [1.452, 2.087, 6.715], [4.1, 6.131, 2.948], [7.977, 4.855, 8.326], [1.459, 6.44, 4.608], [0.522, 6.436, 0.288], [9.911, 6.699, 9.603], [0.958, 3.519, 1.224]], "Ba": [[9.522, 1.62, 9.691], [6.76, 7.917, 6.964], [7.157, 4.809, 3.778], [9.811, 1.54, 2.572], [11.33, 9.278, 4.926], [4.47, 0.252, 5.782], [5.679, 6.813, 11.337], [7.203, 9.954, 10.882], [2.356, 0.99, 10.003], [4.069, 2.706, 2.027], [2.964, 6.809, 8.229]], "O": [[1.915, 4.766, 4.75], [0.79, 3.057, 8.038], [10.311, 5.922, 11.143], [8.4, 10.114, 6.266], [5.478, 9.247, 1.547], [0.139, 10.029, 7.506], [11.172, 5.979, 8.52], [1.674, 5.958, 10.581], [5.625, 8.447, 9.34], [9.499, 10.319, 3.552], [1.061, 10.319, 10.787], [4.438, 4.601, 3.866], [7.094, 8.928, 4.211], [4.39, 9.665, 4.064], [4.394, 7.714, 6.286], [2.704, 10.176, 1.697], [8.98, 10.505, 8.801], [0.162, 2.274, 5.474], [11.34, 6.776, 3.841], [6.449, 3.989, 8.674], [4.544, 2.126, 9.063], [7.324, 5.153, 6.652], [4.954, 0.426, 2.702], [3.374, 8.445, 10.873], [1.083, 7.025, 6.21], [9.868, 7.9, 7.065], [7.292, 0.533, 4.442], [5.73, 6.781, 2.793], [0.628, 8.148, 0.651], [11.032, 3.958, 3.787], [2.307, 9.685, 5.704], [8.332, 3.562, 11.271], [2.684, 2.558, 5.391], [10.812, 3.084, 0.609], [6.992, 2.316, 2.059], [8.266, 6.359, 9.164], [1.466, 2.575, 2.627], [7.996, 8.354, 1.662], [8.788, 2.891, 4.767], [8.49, 1.382, 7.092], [2.312, 3.379, 0.133], [9.263, 5.101, 2.139], [9.921, 10.214, 0.618], [2.086, 0.61, 7.309], [0.626, 5.262, 1.639], [9.406, 3.85, 8.567], [4.29, 4.596, 6.78], [4.675, 11.043, 10.244], [10.368, 8.42, 9.762], [2.921, 7.175, 3.912], [3.642, 5.598, 1.336], [7.772, 11.192, 1.815], [3.019, 9.664, 8.415], [6.133, 2.69, 5.84], [10.571, 4.866, 6.36], [4.118, 5.079, 9.921], [5.499, 3.426, 11.43], [6.287, 11.382, 7.955], [6.993, 1.243, 10.5]]}}, "structure_relaxed_by_dft": {"cubic_cell_side_angstrom": 11.43, "positions_angstrom": {"Al": [[7.664, 1.88, 5.648], [5.074, 3.643, 9.736], [5.651, 0.797, 9.368], [6.513, 8.371, 2.664], [3.547, 8.534, 5.054], [2.948, 5.017, 11.229], [5.925, 4.056, 6.934], [10.968, 6.566, 6.854], [3.526, 4.172, 5.305], [6.969, 2.587, 0.278], [4.28, 10.21, 2.411], [1.223, 3.168, 4.238], [11.085, 9.356, 11.128], [10.288, 3.487, 5.311], [6.652, 0.714, 2.718], [10.79, 5.441, 2.893], [8.892, 9.831, 1.953], [9.612, 4.462, 0.521], [1.862, 10.259, 7.308], [7.995, 11.207, 7.534], [2.138, 9.263, 0.361], [10.998, 4.262, 8.06], [10.146, 9.297, 8.163], [8.047, 10.294, 4.598], [4.211, 9.438, 9.665], [1.457, 2.081, 6.708], [4.098, 6.131, 2.947], [7.978, 4.849, 8.325], [1.457, 6.434, 4.611], [0.52, 6.439, 0.292], [9.909, 6.693, 9.603], [0.952, 3.51, 1.21]], "Ba": [[9.532, 1.62, 9.722], [6.768, 7.911, 6.983], [7.174, 4.827, 3.79], [9.806, 1.547, 2.563], [11.296, 9.263, 4.95], [4.464, 0.257, 5.778], [5.662, 6.815, 11.333], [7.209, 9.96, 10.879], [2.352, 1.008, 9.982], [4.064, 2.72, 2.037], [2.963, 6.82, 8.233]], "O": [[1.918, 4.76, 4.741], [0.8, 3.04, 8.042], [10.306, 5.926, 11.147], [8.415, 10.112, 6.262], [5.477, 9.252, 1.546], [0.152, 10.01, 7.524], [11.17, 5.97, 8.53], [1.673, 5.965, 10.58], [5.631, 8.451, 9.346], [9.496, 10.335, 3.548], [1.06, 10.328, 10.79], [4.445, 4.611, 3.869], [7.096, 8.928, 4.205], [4.383, 9.669, 4.068], [4.413, 7.717, 6.282], [2.705, 10.183, 1.698], [8.988, 10.498, 8.804], [0.164, 2.266, 5.474], [11.33, 6.77, 3.852], [6.443, 3.999, 8.673], [4.548, 2.124, 9.051], [7.328, 5.146, 6.648], [4.95, 0.432, 2.703], [3.367, 8.455, 10.865], [1.09, 7.006, 6.219], [9.878, 7.891, 7.07], [7.287, 0.535, 4.443], [5.728, 6.782, 2.772], [0.629, 8.154, 0.649], [11.026, 3.956, 3.792], [2.294, 9.657, 5.702], [8.316, 3.57, 11.272], [2.686, 2.551, 5.381], [10.806, 3.082, 0.581], [6.986, 2.325, 2.063], [8.263, 6.357, 9.162], [1.457, 2.574, 2.618], [8.001, 8.361, 1.654], [8.784, 2.882, 4.757], [8.493, 1.383, 7.088], [2.311, 3.377, 0.119], [9.263, 5.092, 2.137], [9.913, 10.229, 0.604], [2.091, 0.6, 7.293], [0.62, 5.252, 1.635], [9.407, 3.843, 8.581], [4.281, 4.596, 6.785], [4.677, 11.05, 10.24], [10.37, 8.412, 9.765], [2.922, 7.17, 3.912], [3.631, 5.595, 1.336], [7.765, 11.197, 1.811], [3.044, 9.674, 8.4], [6.126, 2.688, 5.84], [10.582, 4.849, 6.372], [4.118, 5.085, 9.92], [5.481, 3.417, 11.425], [6.301, 11.367, 7.962], [6.993, 1.248, 10.499]]}}, "run_times": ["melt and quench on the learned potential PET-MAD-S 1.6 (with VASP's single points, to correct its pressure), 6 runs (100 to 102 atoms): 6,919 to 9,547 s each on 4 vCPUs (AMD EPYC).", "r²SCAN+rVV10 relaxation in VASP, 6 runs (100 to 102 atoms): 376 to 1,545 s each on 16 vCPUs (AMD EPYC, Intel Xeon).", "r²SCAN response to a field in VASP, 4 runs (100 to 102 atoms): 933 to 1,976 s each on 16 vCPUs (AMD EPYC).", "r²SCAN+rVV10 force constants in VASP, 4 runs (100 to 102 atoms): 624 to 834 s each on 16 vCPUs (AMD EPYC).", "r²SCAN+rVV10 elastic constants in VASP, 6 runs (100 to 102 atoms): 773 to 2,609 s each on 16 vCPUs (AMD EPYC, Intel Xeon).", "HSE06 levels in VASP, 4 runs (100 to 102 atoms): 161 to 258 s each on 16 vCPUs (AMD EPYC, Intel Xeon).", "r²SCAN optical spectrum in VASP, 4 runs (100 to 102 atoms): 402 to 875 s each on 16 vCPUs (AMD EPYC, Intel Xeon)."]}